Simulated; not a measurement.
{"formula": "Cu6Sn5", "space_group": "C2/c", "property": "the elastic constants, and the bulk, shear and Young's moduli, in a hybrid", "method": {"name": "small strains in a hybrid, starting from the crystal as relaxed in HSEsol", "program": "dft", "run_in": "HSEsol", "as_run": ["The DFT code strained the relaxed crystal in HSEsol. Its stresses are corrected for a coarse k-mesh by runs of r²SCAN. r²SCAN has next to no gap there, so a second coarse mesh checks that correction."], "in_general": "The crystal is strained slightly along each independent direction, in the hybrid that relaxed it and its own magnetic order. Each cell's atoms are relaxed on a coarse k-mesh, and r²SCAN's change of stress on a fine one corrects for that, except in a magnetic or correlated insulator, or where a strain nearly closes r²SCAN's gap. The moduli are Hill's means at 0 K. The DFT code relaxes the crystal and each strained cell's atoms, and gives the stresses. Our own scripts combine them and fit the constants.", "caveats": ["Those differ slightly, which adds to the error of any difference between the runs, and can by itself fail a check."]}, "values": {"bulk_modulus_in_GPa": 96, "shear_modulus_in_GPa": 48, "Young's_modulus_in_GPa": 123}, "structure": {"cell": {"a": 10.931, "b": 7.206, "c": 9.772, "beta": 98.79}, "sites": [["Cu", "4a", 0, 0, 0], ["Cu", "4e", 0, 0.1607, 0.25], ["Cu", "8f", 0.1004, 0.4734, 0.2017], ["Cu", "8f", 0.1939, 0.004, 0.8904], ["Sn", "4e", 0, 0.8, 0.25], ["Sn", "8f", 0.1089, 0.3372, 0.4708], ["Sn", "8f", 0.215, 0.154, 0.1426]], "relaxed_in": "HSEsol", "starting_structure": "a measured one from the Crystallography Open Database"}, "notes_on_the_results": {"notes": ["The DFT code strained the relaxed crystal in HSEsol. Its stresses are corrected for a coarse k-mesh by runs of r²SCAN. r²SCAN has next to no gap there, so a second coarse mesh checks that correction.", "Elastic constants in GPa (atoms relaxed under strains of about 2%, x along a and y in the plane of a and b): C₁₁ = 169, C₁₂ = 63.4, C₁₃ = 57.1, C₂₂ = 167, C₂₃ = 65.4, C₃₃ = 156, C₄₄ = 42.2, C₅₅ = 50.3, C₆₆ = 47.6, C₁₅ = −8.4, C₂₅ = 5.7, C₃₅ = 3.6, C₄₆ = −0.9.", "A polycrystal, by Hill's mean: bulk modulus 95.8 GPa, shear modulus 48.0 GPa, Young's modulus 123 GPa, Poisson's ratio 0.29.", "With 18 k-points on the coarse mesh in place of 16, the bulk and shear moduli are 95.9 and 46.6 GPa, and single strains' stiffnesses move by up to 9%.", "Held at HSEsol's lattice and not its own, and with its atoms relaxed, r²SCAN gives a bulk modulus of 104 GPa and a shear modulus of 45.7 GPa."], "on_the_method": {"caveats": ["With 18 k-points on the coarse mesh in place of 16, the bulk and shear moduli are 95.9 and 46.6 GPa, and single strains' stiffnesses move by up to 9%."]}}, "run_times": {"this_calculation": ["r²SCAN relaxation in a fixed cell for the elastic constants, 9 runs (22 atoms, 384 k-points): from 3.3 min (4 steps) to 8.3 min (5 steps) on 16 vCPUs, summing to 51 min.", "HSEsol relaxation in a fixed cell for the elastic constants, 8 runs (22 atoms, 16 k-points): from 5.7 min (4 steps) to 39 min (5 steps) on 16 vCPUs, summing to 2.1 h.", "r²SCAN single point for the elastic constants, 16 runs (22 atoms): from 15 s (16 k-points) to 20 s (18 k-points) on 4 vCPUs (AMD EPYC), summing to 4.8 min.", "r²SCAN single point for the elastic constants, 8 runs (22 atoms, 384 k-points): 47 s to 3.2 min each on 16 vCPUs, summing to 15 min.", "HSEsol single point for the elastic constants, 8 runs (22 atoms, 18 k-points): 97 s to 7.5 min each on 16 vCPUs, summing to 26 min.", "Together these used 58 vCPU-hours."]}}